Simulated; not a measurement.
{"formula": "Gd2W4O15", "space_group": "P2_1/c", "property": "refractive index and optical absorption", "method": {"name": "r²SCAN by independent particles, moved to HSE06's gap, without excitons, local fields, phonons or spin–orbit coupling", "program": "dft", "known_error": "We have no test on magnets, and in our tests on 54 other crystals with direct gaps over 1.2 eV, it missed the refractive index measured below the gap by 3% on average."}, "notes": ["In a magnet one shift for all transitions is crude, and those within an ion's own shell, which colour many such crystals, are missing. If p, d or f levels of W form a band edge, spin–orbit coupling mixes them, which can brighten a weak or forbidden transition, though not one that parity forbids. r²SCAN misplaces the f levels of Gd, so the transitions from or to them are unreliable.", "Spin–orbit coupling, which is left out, narrows the band gap by an estimated 0.08 eV, and may move the onsets by as much.", "The onsets share the error of HSE06's gap. In our tests on 35 oxides of early transition metals to which it gave over 4 eV, HSE06's gap was always wider than the measured one, mostly an edge of absorption, by 1.0 eV on average.", "Coordinates of k are in the reciprocal axes of the conventional cell.", "The remaining notes are on the crystal's structure and ground state.", "In a wide-gap oxide of Ti, V, Nb, Ta, Mo or W, the gap in r²SCAN is typically 0 to 15% below the measured edge of absorption, by our tests.", "r²SCAN can choose the wrong magnetic order, or give one to a crystal that really has none."], "caution": "The crystal's structure or ground state is in some doubt; see the notes after the results.", "values": {"refractive_index_at_long_wavelengths": 1.9, "electronic_permittivity": 3.61, "refractive_index_at_589_nm": 1.94, "refractive_index_at_589_nm_by_polarisation": {"at 45° from c": 1.9, "along b": 1.96, "at 29° from a": 1.96}, "birefringence_at_long_wavelengths": 0.061, "birefringence_at_589_nm": 0.065, "abbe_number": 34, "onset_of_direct_absorption_at_1_per_μm_eV": 5.54, "onset_above_band_gap_eV": 0.07, "onset_of_direct_absorption_at_10_per_μm_eV": 5.68, "direct_absorption_at_589_nm_per_μm": 0, "efficiency_of_an_ideal_solar_cell_0.5_μm_thick_by_direct_absorption_percent": 0.0}, "structure": {"cell": {"a": 6.79, "b": 9.753, "c": 10.765, "beta": 105.64}, "sites": [["Gd", "4e", 0.2893, 0.0239, 0.7234], ["W", "4e", 0.1137, 0.0971, 0.1534], ["W", "4e", 0.4172, 0.7456, 0.9887], ["O", "2a", 0, 0, 0], ["O", "4e", 0.0567, 0.03, 0.2919], ["O", "4e", 0.1104, 0.2227, 0.6469], ["O", "4e", 0.2463, 0.6336, 0.3862], ["O", "4e", 0.2833, 0.6546, 0.0824], ["O", "4e", 0.3749, 0.0584, 0.1783], ["O", "4e", 0.3789, 0.1664, 0.9031], ["O", "4e", 0.4837, 0.1296, 0.6049]], "relaxed_in": "r²SCAN", "starting_structure": "a calculated one from the Materials Project"}, "ground_state": {"method": "r²SCAN", "program": "dft", "energy_above_hull_meV_per_atom": 24, "magnetic_order": "antiferromagnetic", "kind_of_order_is_decided_in_this_method": false}, "notes_on_the_results": {"notes": ["Every transition is moved up by 1.08 eV, which makes the least direct gap 5.51 eV, as in HSE06. The band gap in HSE06 is 5.48 eV, and without phonons nothing is absorbed between the two.", "The transition across r²SCAN's least direct gap, at the zone-boundary point k = (0.5, 0, 0), is weak: its Kane energy 2|p|²/m is 0.01 eV, as a mean over polarisations. The first transition at that point whose mean Kane energy is 1 eV or more lies 0.80 eV higher.", "The polarisations' onsets lie close together: their spread, from where one reaches 1 per μm to where all do, is 0.05 eV.", "Up to 13 eV, the mean ε₂, smoothed, has peaks of 6.4 at 7.0 eV, 4.0 at 8.8 eV and 4.3 at 11.2 eV.", "The remaining notes are on the crystal's structure and ground state.", "The magnetic order is undecided, since the lowest states are too close to rank with confidence."]}, "run_times": {"this_property": ["HSE06 single point with band energies (42 atoms, 12 k-points, bands at 7 k-points, spin-polarised): 4.3 min on 32 vCPUs (AMD EPYC).", "r²SCAN single point with independent-particle optics, 2 runs (42 atoms, 60 k-points, spin-polarised): 5.3 min (1 k-point for the optics, 165 empty bands) and 34 min (227 empty bands) on 16 vCPUs (AMD EPYC).", "Together these used 13 vCPU-hours."]}}